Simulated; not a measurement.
{"formula": "KMnF3", "space_group": "Pm-3m", "property": "magnetic ordering temperature, exchange couplings and magnons", "method": {"name": "r²SCAN+U (U = 1.7 eV on Mn) fit to collinear orders' energies, with a classical Monte Carlo", "program": "The DFT code and UppASD 6.0.2", "known_error": "On oxides and fluorides with a U it was mostly too low, and came within a quarter of the measured ordering temperature for 7 of 9 in our first test but only 1 of 11 in a second, where it gave 0.1 to 2 times the measured one, and it was far too high for a ferromagnetic iodide."}, "notes": ["The couplings are from the energies of collinear orders, with the relaxed crystal held. 14 runs were made, in cells of up to 20 atoms. The k-meshes have 32 to 72 points.", "The magnons are from linear spin-wave theory without anisotropy.", "The Curie–Weiss temperature is much rougher than an ordering temperature, and can have the wrong sign where couplings compete.", "A coupling's neighbours are the number of such pairs that an atom of its first site has, on average.", "With the same couplings, quantum spins S would have mean-field and Curie–Weiss temperatures (S + 1)/S times as large as these classical ones.", "With a U the couplings and magnons may still be too strong. Classical spins order too low, which can hide that in the temperature.", "The remaining notes are on the crystal's structure and ground state.", "In our tests on five chlorides and bromides, the gap in r²SCAN with a U was up to 1.5 eV too narrow. We have tested no fluoride, whose gap may be several eV too narrow.", "r²SCAN+U can choose the wrong magnetic order, or give one to a crystal that really has none."], "structure": {"cell": {"a": 4.197}, "sites": [["K", "1a", 0, 0, 0], ["Mn", "1b", 0.5, 0.5, 0.5], ["F", "3c", 0, 0.5, 0.5]], "relaxed_in": "r²SCAN+U (U = 1.7 eV on Mn)", "starting_structure": "a measured one from the Crystallography Open Database"}, "values": {"neel_temperature_K": 87, "mean_field_temperature_K": 123, "curie_weiss_temperature_K": -134, "model_keeps_the_order": true, "magnon_bandwidth_meV": 13, "fastest_magnon_speed_km_per_s": 4.7, "mean_spins_with_what_they_induce_μB": {"Mn": 5.0}, "chief_couplings": [{"pair": "Mn–Mn", "distance_Å": 4.2, "neighbours": 6, "spins": "opposed", "J_meV": -5.54}, {"pair": "Mn–Mn", "distance_Å": 5.93, "neighbours": 12, "spins": "parallel", "J_meV": -0.1}, {"pair": "Mn–Mn", "distance_Å": 8.39, "neighbours": 6, "spins": "parallel", "J_meV": -0.03}]}, "measured": ["Measured: Curie-Weiss temperature -158 K.", "Measured: Curie-Weiss temperature -158 K (single crystal, Curie-Weiss fit above 200 K, magnetic susceptibility).", "Measured: Néel temperature 88 K (neutron scattering).", "Measured: Néel temperature 88.06 K (neutron scattering).", "Measured: Néel temperature 88 K (approximate value)."], "ground_state": {"method": "r²SCAN+U", "program": "dft", "energy_above_hull_meV_per_atom": 0, "magnetic_order": "antiferromagnetic"}, "notes_on_the_results": {"notes": ["They are fitted to E = −Σ J e·e over pairs of unit vectors, so a positive J favours parallel spins. There are 4 couplings, out to 8.4 Å, which take in those of longer bonds. Of the couplings, 1 is too small to tell from none, and taken as none. The fit misses the energies by 0.02 meV per spin, where those energies span 33 meV per spin.", "All of one atom's couplings add up to: Mn +31.8 meV. In such a sum each counts as positive where it favours this order. In the model, parallel spins lie 33 meV per spin above this order, with the structure held.", "In the model this order is stable against every small turn, so no spiral, canting or other order lies lower."]}, "run_times": {"this_property": ["r²SCAN+U single point, 14 runs (spin-polarised): from 7 s (10 atoms, 72 k-points) to 23 s (20 atoms, 32 k-points) on 4 vCPUs (AMD EPYC), summing to 3.0 min.", "UppASD, classical Heisenberg Monte Carlo temperature scan with the model's ground state and spin waves (2 spins and 24 couplings per cell, supercells of some thousands of spins): 29 s on 16 vCPUs (Intel Xeon).", "Together these used 20 vCPU-minutes."]}}